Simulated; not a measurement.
{"formula": "C16H19BrO3S", "space_group": "P-1", "property": "Bader charges", "method": {"name": "r²SCAN+rVV10, with Bader's analysis of the density", "program": "our DFT code", "known_error": "In our tests on over 100 crystals, our DFT code's and VASP's mean charges of an element differed by 0.01 e in the median, and by about 0.3 e at most, in perchlorates, where our DFT code's match a calculation with all the electrons."}, "notes": ["Sites are numbered by element in the order of the structure's list, and are given only where an element's atoms differ by 0.05 e or more.", "A Bader charge is not an oxidation state: in a salt it's usually smaller, and in an alloy it also counts how the atoms share the space.", "Our own script averages the atoms' charges, and gives any maximum of the density on a bond between two like atoms of a non-metal or metalloid to those atoms.", "The remaining notes are on the crystal's structure and ground state.", "In a crystal of molecules, the gap in r²SCAN+rVV10 was typically 35 to 45% narrower than by G₀W₀ in our tests."], "structure": {"cell": {"a": 6.569, "b": 8.335, "c": 13.875, "alpha": 101.57, "beta": 99.31, "gamma": 91.2}, "sites": [["C", "2i", 0.0311, 0.2128, 0.4172], ["C", "2i", 0.0537, 0.3607, 0.8019], ["C", "2i", 0.0701, 0.2542, 0.1089], ["C", "2i", 0.0847, 0.0339, 0.3868], ["C", "2i", 0.0915, 0.7555, 0.0895], ["C", "2i", 0.0981, 0.3255, 0.9567], ["C", "2i", 0.1167, 0.7308, 0.1906], ["C", "2i", 0.1211, 0.4276, 0.7211], ["C", "2i", 0.1201, 0.8268, 0.9358], ["C", "2i", 0.1875, 0.3329, 0.0552], ["C", "2i", 0.2061, 0.8349, 0.0347], ["C", "2i", 0.2222, 0.3218, 0.4702], ["C", "2i", 0.2557, 0.0225, 0.3237], ["C", "2i", 0.3944, 0.4162, 0.0987], ["C", "2i", 0.3931, 0.307, 0.407], ["C", "2i", 0.4488, 0.1287, 0.3778], ["H", "2i", 0.0013, 0.4051, 0.6553], ["H", "2i", 0.0377, 0.7442, 0.6498], ["H", "2i", 0.0526, 0.042, 0.6538], ["H", "2i", 0.0869, 0.7792, 0.5349], ["H", "2i", 0.1284, 0.2577, 0.1869], ["H", "2i", 0.1405, 0.9861, 0.4537], ["H", "2i", 0.1578, 0.5594, 0.7465], ["H", "2i", 0.1812, 0.4497, 0.4889], ["H", "2i", 0.1999, 0.0584, 0.2526], ["H", "2i", 0.2625, 0.371, 0.7031], ["H", "2i", 0.2818, 0.2856, 0.5406], ["H", "2i", 0.3539, 0.8987, 0.0673], ["H", "2i", 0.3438, 0.356, 0.3397], ["H", "2i", 0.4037, 0.5411, 0.0864], ["H", "2i", 0.4298, 0.421, 0.1788], ["H", "2i", 0.4326, 0.8817, 0.6695], ["H", "2i", 0.4689, 0.6194, 0.552], ["H", "2i", 0.5151, 0.351, 0.0639], ["H", "2i", 0.4879, 0.9144, 0.5544], ["O", "2i", 0.1846, 0.3953, 0.8907], ["O", "2i", 0.3298, 0.7299, 0.3667], ["O", "2i", 0.5034, 0.8184, 0.2379], ["S", "2i", 0.3216, 0.8139, 0.2845], ["Br", "2i", 0.2666, 0.9339, 0.8565]], "relaxed_in": "r²SCAN+rVV10", "starting_structure": "a measured one from the Crystallography Open Database"}, "values": {"mean_charges_e": {"C": 0.04, "H": 0.03, "O": -1.3, "S": 2.64, "Br": -0.09}, "charges_of_unlike_sites_e": {"C1": 0.02, "C2": 0.51, "C3": 0.01, "C4": 0.01, "C5": 0.01, "C6": 0.44, "C7": -0.19, "C8": 0.0, "C9": -0.12, "C10": 0.06, "C11": 0.03, "C12": 0.02, "C13": -0.12, "C14": 0.0, "C15": 0.03, "C16": 0.01, "H1": 0.08, "H2": -0.01, "H3": 0.02, "H4": 0.01, "H5": 0.05, "H6": 0.02, "H7": 0.05, "H8": -0.01, "H9": 0.04, "H10": 0.09, "H11": 0.01, "H12": 0.1, "H13": -0.01, "H14": 0.06, "H15": 0.02, "H16": 0.03, "H17": 0.02, "H18": 0.05, "H19": 0.02, "O1": -1.15, "O2": -1.38, "O3": -1.38}, "mean_basin_volumes_Å3": {"C": 9.1, "H": 6.7, "O": 16.8, "S": 6.7, "Br": 34.3}}, "ground_state": {"method": "r²SCAN+rVV10", "program": "our DFT code", "energy_above_hull_meV_per_atom": 164, "magnetic_order": "none"}, "run_times": {"this_property": ["Our DFT code, r²SCAN+rVV10 single point with Bader charges (80 atoms, 60 k-points): 86 s on 16 vCPUs (Intel Xeon)."]}}